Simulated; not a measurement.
{"formula": "In2TiO3", "space_group": "Pnma", "property": "refractive index and optical absorption", "method": {"name": "r²SCAN+U by independent particles, moved to HSE06's gap, without excitons, local fields, phonons or spin–orbit coupling", "program": "dft", "known_error": "In our tests on 54 crystals with direct gaps over 1.2 eV, it missed the refractive index measured below the gap by 3% on average, while Abbe numbers were about a quarter too high, and absorption near the edge was often only half the measured."}, "notes": ["The onsets share the error of HSE06's gap. In our tests on 31 oxides and halides of Zn, Cd, Ga, In, Ge, Sn or Sb, HSE06's gap was nearly always narrower than the measured one, by 0.55 eV on average.", "Coordinates of k are in the reciprocal axes of the conventional cell.", "The remaining notes are on the crystal's structure and ground state.", "In our tests on oxides, the gap in r²SCAN with a U missed measured ones by 0.5 eV on average, and was about as often too wide as too narrow."], "caution": "Some of these results are doubtful; see the notes after them.", "structure": {"cell": {"a": 12.194, "b": 3.67, "c": 9.59}, "sites": [["In", "4c", 0.1005, 0.25, 0.1274], ["In", "4c", 0.1526, 0.25, 0.7513], ["Ti", "4c", 0.4021, 0.25, 0.9507], ["O", "4c", 0.0489, 0.25, 0.4404], ["O", "4c", 0.3011, 0.25, 0.0852], ["O", "4c", 0.334, 0.25, 0.778]], "relaxed_in": "r²SCAN+U (U = 1.4 eV on Ti)", "starting_structure": "a guess, made by putting other elements into another crystal's structure, and relaxing or resizing it with learned potentials"}, "values": {"refractive_index_at_long_wavelengths": 2.71, "electronic_permittivity": 7.36, "refractive_index_at_589_nm": 3.34, "refractive_index_at_589_nm_by_polarisation": {"along a": 3.03, "along b": 3.51, "along c": 3.48}, "birefringence_at_long_wavelengths": 0.237, "birefringence_at_589_nm": 0.481, "abbe_number": null, "onset_of_direct_absorption_at_1_per_μm_eV": 1.82, "onset_above_band_gap_eV": 0.2, "onset_of_direct_absorption_at_10_per_μm_eV": 2.39, "direct_absorption_at_589_nm_per_μm": 3.6, "efficiency_of_an_ideal_solar_cell_0.5_μm_thick_by_direct_absorption_percent": 23.7}, "ground_state": {"method": "r²SCAN+U", "program": "dft", "energy_above_hull_meV_per_atom": 119, "magnetic_order": "none"}, "notes_on_the_results": {"notes": ["Every transition is moved up by 0.29 eV, which makes the least direct gap 1.68 eV, as in HSE06. The band gap in HSE06 is 1.61 eV, and without phonons nothing is absorbed between the two.", "The transition across r²SCAN+U's least direct gap, at a point near k = (0, 0.39, 0), is weak: its Kane energy 2|p|²/m is 0.11 eV, as a mean over polarisations (0.00 along a, 0.00 along b and 0.33 along c). The first transition at that point whose mean Kane energy is 1 eV or more lies 0.83 eV higher.", "Some polarisation reaches 1 per μm at 1.71 eV, and at 1.99 eV all of them do, a spread of 0.28 eV. By axis, it is first reached at 1.99 eV along a, 1.90 eV along b and 1.71 eV along c.", "Up to 9 eV, the mean ε₂, smoothed by 0.1 eV, has peaks of 12 at 3.4 eV and 5.3 at 6.4 eV.", "Light of 589 nm lies above the direct gap, so the index there is the real part of a complex one, which we haven't tested and which can change fast with the wavelength. The mean index rises by 0.6558 from 656 to 486 nm, for an Abbe number of 3.6, which doesn't count, since the crystal absorbs at or near those wavelengths.", "Sunlight (AM1.5G) offers 25.0 mA/cm² above the band gap of 1.61 eV, of which a film 500 nm thick on a mirror, with no reflection at its front, absorbs 19.7 by direct transitions. With only the radiative loss of a perfect absorber with that gap, a film's efficiency would be 23.7%.", "The remaining notes are on the crystal's structure and ground state.", "The crystal's relaxation moved far from the starting structure."]}, "run_times": {"this_property": ["HSE06 single point with band energies (24 atoms, 48 k-points, bands at 6 k-points): 40 s on 32 vCPUs (AMD EPYC).", "r²SCAN+U single point with independent-particle optics (24 atoms, 80 k-points, 20-point k-mesh for the optics, 217 bands, k·p interpolation between the k-points): 2.4 min on 4 vCPUs (AMD EPYC).", "r²SCAN+U single point with independent-particle optics (24 atoms, 80 k-points, 1 k-point for the optics, 53 empty bands): 71 s on 4 vCPUs (AMD EPYC).", "Together these used 35 vCPU-minutes."]}}